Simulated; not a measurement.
{"formula": "K2ThSnS4", "space_group": "P2/m", "property": "orbital make-up of the electronic states", "method": {"name": "r²SCAN+rVV10, with Löwdin's projections of the states", "program": "our DFT code", "known_error": "In our tests on 61 crystals, our DFT code and VASP agreed within 0.05 eV on a centre and 1 point on a share nine times in ten, but another choice of orbitals often changes a share by 10 to 60% of itself, and typically moves a centre by 0.1 eV, or by 0.3 for an early metal's d and 0.7 for a metal's p."}, "notes": ["Our DFT code projects the states on free atoms' orbitals, made orthogonal by Löwdin's method, and our own script averages over energy, so counts and shares are approximate.", "A shell's centre is the mean energy of the middle 80% of its filled states, over all its element's atoms, and its marks are the means around their 10% and 90% points. Its count includes its share of the bonds, so a formally empty shell has one too.", "Energies are from the valence-band top, and states are counted down to −12 eV, or −17 for K 3p, Th 6d, Sn 5s, Sn 5p and S 3p. A shell may have gaps between its marks, so its centre is a mean and needn't be a level. Weight in a distant band can pull a mark far out, and the centre too.", "The shares of the highest filled and the lowest empty state are means over any states that are degenerate with them. Those within 0.3 eV can differ, since a flatter band nearby can outweigh that state.", "In reality the 5f states of Th are much changed by spin–orbit coupling and by correlation, which are left out, so their figures are only a rough guide.", "The rest of the states lies in shells that aren't named, such as most elements' outer s, or in no orbital, as between the atoms. Most metals' empty p shells aren't projected on, so their neighbours' counts and shares take in part of that weight.", "The d shell of Th is wide enough to take in part of the neighbours' states, so its weight in the filled states can be too high.", "The f shell of Th is empty in the free atom, so its count is mixed in from other states, and its weight in the filled states depends much on the projection.", "r²SCAN puts the empty f levels of Th too low, so their share of the lowest empty states can be too high.", "These states are calculated without spin–orbit coupling, which would split Sn 5p, Th 5f and Th 6d.", "The remaining notes are on the crystal's structure and ground state.", "The gap in r²SCAN+rVV10 is typically 20 to 30% too narrow, by our tests."], "structure": {"cell": {"a": 7.33, "b": 4.197, "c": 7.562, "beta": 108.18}, "sites": [["K", "1a", 0, 0, 0], ["K", "1e", 0.5, 0.5, 0], ["Th", "1f", 0, 0.5, 0.5], ["Sn", "1g", 0.5, 0, 0.5], ["S", "2m", 0.2259, 0, 0.7088], ["S", "2n", 0.2474, 0.5, 0.2906]], "relaxed_in": "r²SCAN+rVV10", "starting_structure": "a calculated one from the Alexandria database"}, "values": {"filled_shells": {"K 3p": {"electrons_per_atom": 6.0, "centre_eV": -13.89, "lower_mark_eV": -14.2, "upper_mark_eV": -13.4}, "Th 6d": {"electrons_per_atom": 2.3, "centre_eV": null, "lower_mark_eV": null, "upper_mark_eV": -1.4}, "Th 5f": {"electrons_per_atom": 0.6, "centre_eV": -2.1, "lower_mark_eV": -4.1, "upper_mark_eV": -1.0}, "Sn 5s": {"electrons_per_atom": 1.9, "centre_eV": -5.03, "lower_mark_eV": -8.1, "upper_mark_eV": -0.3}, "Sn 5p": {"electrons_per_atom": 1.6, "centre_eV": null, "lower_mark_eV": null, "upper_mark_eV": -2.4}, "S 3p": {"electrons_per_atom": 4.8, "centre_eV": -2.58, "lower_mark_eV": -4.0, "upper_mark_eV": -1.4}}, "shares_within_0.3_eV_of_the_valence_band_top_percent": {"S 3p": 57, "Sn 5s": 28, "Th 6d": 5, "Th 5f": 5, "the rest": 4}, "shares_within_0.3_eV_of_the_conduction_band_bottom_percent": {"Th 6d": 67, "S 3p": 8, "Th 5f": 5, "Sn 5p": 1, "the rest": 19}, "shares_of_the_highest_filled_state_percent": {"S 3p": 61, "Sn 5s": 28, "Th 5f": 6, "the rest": 5}, "shares_of_the_lowest_empty_state_percent": {"Th 6d": 70, "S 3p": 7, "the rest": 22}}, "ground_state": {"method": "r²SCAN+rVV10", "program": "our DFT code", "energy_above_hull_meV_per_atom": 34, "magnetic_order": "none"}, "notes_on_the_results": {"notes": ["Part of Th 6d lies far down, among the s bands, which pull its lower mark down to −12.4 eV, and can pull its centre too, which comes out at −4.36 eV, so neither is given as a value.", "Part of Sn 5p lies far down, among the s bands, which pull its lower mark down to −12.1 eV, and can pull its centre too, which comes out at −4.26 eV, so neither is given as a value.", "The highest energy at which K 3p holds most of the states is −13.56 eV, and the next band begins 0.40 eV above that."]}, "run_times": {"this_property": ["Our DFT code, r²SCAN+rVV10 single point with density of states (8 atoms, 96 k-points, 832-point k-mesh for the density of states): 31 s on 16 vCPUs (Intel Xeon)."]}}